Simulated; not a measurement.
{"material": "YGa₀.₂₅Lu₀.₇₅O₃/KTa₀.₅Nb₀.₅O₃ on SrTiO₃(001)", "family": "junctions of perovskite oxides", "design": {"substrate": "SrTiO3", "face": "001", "first": "YGa0.25Lu0.75O3", "second": "KTa0.5Nb0.5O3"}, "junction": "YGa₀.₂₅Lu₀.₇₅O₃/KTa₀.₅Nb₀.₅O₃ on SrTiO₃(001)", "structure": "perovskite", "substrate": "SrTiO₃", "face": "(001)", "method": {"program": "dft", "version": "0.2.0 for most permittivities and relaxations of superlattices", "settings": "PAW at 520 eV. Each layer is relaxed in r²SCAN as a strained bulk crystal. Its band edges are those of a dielectric-dependent hybrid, which is PBE0 with its share of exact exchange set once to the inverse of the layer's electronic permittivity in r²SCAN. r²SCAN adds the shifts from a finer k-mesh and from spin–orbit coupling. The potentials at the atoms of an r²SCAN superlattice line up the two layers, whose middles are held while the interfaces relax, and the barriers are the mean of its two interfaces'."}, "check_against_measurements": {"summary": "The barrier for holes was compared with five measured junctions (Schafranek et al., 2011; Treske et al., 2015; Baniecki et al., 2017; Kim et al., 2019; Hoffmann et al., 2026), which are too few for a verdict. Two of the five are photoemission values that their authors think 0.3 and 0.4 eV too small, and two more junctions were left out since laboratories disagree. Its mean error was 0.58 eV in a value, more than the measured values' mean size of 0.34 eV, and 0.43 eV in a change between two junctions, which beats predicting no change (0.73 eV) only through one of the five. Two barriers calculated as 1.1 eV were measured as 0.16 and 0.30 eV, and one calculated as −0.54 eV as 0.15 eV. HSE06, which hadn't been chosen beforehand, did better on the same five, with 0.37 eV in a value and 0.16 eV in a change. The barrier for electrons did worse than predicting no change, with a mean error of 1.2 eV on six junctions, whose values were derived from valence offsets and gaps, or from tunnelling fits that their authors call underestimates (Kim et al., 2017 and 2019; Cho et al., 2021). Alloys and the gaps are unchecked.", "properties": {"barrier for holes": {"bar": "missed, with too few cases, an error in a change of 0.43 eV, against a bar of 0.35 and 0.73 for predicting no change, and an error in a value of 0.58 eV, against a bar of 0.17", "least_change_taken_as_resolved": "0.75 eV"}}, "failed": {"barrier for electrons": "an error in a change of 0.83 eV, against a bar of 0.13 and 0.27 for predicting no change"}}, "warnings": "An alloy is one small ordered cell, the interfaces are undoped, and the atoms don't vibrate. Whether a layer could be grown, or would relax its strain, separate or take another structure, is untested. Each bulk layer keeps a centre of inversion, so a ferroelectric is calculated unpolarised. The superlattice's free planes can polarise. In five junctions with a titanate, barring their moves in the plane changed the r²SCAN line-up by up to 0.05 eV. Relaxed in the DFT code's r²SCAN, eleven alloys' lattice constants lay from 0.1% below to 0.8% above the interpolated ones, so an alloy's strains can be out by that much. Two B cations in equal amounts are in rock-salt order, whose gap may be far from a random alloy's. The layers share an AO plane at one interface and a BO₂ plane at the other, and the barriers are the mean of the two. Those planes leave no charge even where the cations' valences differ, so any electron gas is left out.", "definitions": "The barrier for electrons is the second layer's conduction edge less the first's, and that for holes is the first's valence edge less the second's. Of the four methods, the last is the result, and the only one that the check against measurements speaks of. The substrate only sets the lattice in the plane. Strain is positive under tension, against a lattice that in an alloy is interpolated linearly between calculated ones.", "barriers_from_the_first_layer_into_the_second_eV": {"r²SCAN": {"electrons": -2.859, "holes": 0.933}, "HSE06": {"electrons": -2.858, "holes": 0.537}, "dielectric-dependent hybrid": {"electrons": -2.973, "holes": 0.25}, "that hybrid with spin–orbit coupling": {"electrons": -3.052, "holes": 0.439}}, "calculated_alignment": "staggered (type II)", "layers": [{"material": "YGa₀.₂₅Lu₀.₇₅O₃", "is_an_ordered_model_of_an_alloy": true, "strains_along_the_cell_vectors_in_the_plane_percent": [-2.39, -2.39], "principal_strains_in_the_plane_percent": [-2.39, -2.39], "strain_along_the_growth_percent": 4.24, "mean_bonds_A": {"Ga–O": 2.04, "Lu–O": 2.188}, "warning": "The spin–orbit shift of a valence edge with Lu 4f in it is r²SCAN's, and is too large. In LaLuO₃ the DFT code gives 0.21 eV in r²SCAN, and 0.04 eV in the hybrid itself.", "mean_B_O_B_angles_degrees": {"in the plane": 137.2, "across the plane": 135.8}, "electronic_permittivity_r2scan": 4.16, "share_of_exact_exchange": 0.241, "orbitals_of_the_edges_r2scan": {"valence": {"O 2p": 0.653, "Lu 5p": 0.009, "Lu 4f": 0.317, "Y 4d": 0.019}, "conduction": {"O 2s": 0.222, "O 2p": 0.07, "Ga 4s": 0.127, "Lu 5s": 0.008, "Lu 6s": 0.125, "Lu 5d": 0.087, "Y 4s": 0.011, "Y 5s": 0.243, "Y 4d": 0.107}}, "gap_eV": {"r²SCAN": 4.227, "HSE06": 5.547, "dielectric-dependent hybrid": 6.184, "that hybrid with spin–orbit coupling": 5.991}, "structure_before_relaxing_A": {"symbols": ["O", "O", "O", "O", "O", "O", "O", "O", "O", "O", "O", "O", "Ga", "Lu", "Lu", "Lu", "Y", "Y", "Y", "Y"], "cell": [[5.524, 0.0, 0.0], [0.0, 5.524, 0.0], [0.0, 0.0, 8.119783]], "positions": [[1.2429, 1.5191, -0.202995], [4.0049, 1.2429, 0.202995], [1.5191, 4.2811, -0.202995], [4.2811, 4.0049, 0.202995], [0.276199, 0.0, 2.029946], [2.485801, 2.762, 2.029946], [1.2429, 1.5191, 4.262887], [4.0049, 1.2429, 3.856896], [1.5191, 4.2811, 4.262887], [4.2811, 4.0049, 3.856896], [-0.276199, 0.0, 6.089837], [3.038199, 2.762, 6.089837], [0.0, 0.0, 0.0], [2.762, 2.762, 0.0], [0.0, 0.0, 4.059892], [2.762, 2.762, 4.059892], [2.762, 0.0, 2.029946], [0.0, 2.762, 2.029946], [2.762, 0.0, 6.089837], [0.0, 2.762, 6.089837]]}, "structure_after_relaxing_A": {"symbols": ["O", "O", "O", "O", "O", "O", "O", "O", "O", "O", "O", "O", "Ga", "Lu", "Lu", "Lu", "Y", "Y", "Y", "Y"], "cell": [[5.524, 0.0, 0.0], [0.0, 5.524, 0.0], [0.167311, -0.095522, 8.342024]], "positions": [[1.156139, 1.516596, 7.851242], [3.975865, 1.042712, 0.536634], [1.715445, 4.385766, 7.80539], [4.535172, 3.911881, 0.490781], [0.840171, 0.321516, 2.03452], [2.05765, 3.089789, 2.077926], [1.181113, 1.612861, 4.969818], [3.929629, 1.048782, 3.404913], [1.761682, 4.379696, 4.937111], [4.510197, 3.815617, 3.372205], [4.85114, -0.417038, 6.307504], [3.633661, 2.338689, 6.264098], [0.0, 0.0, 0.0], [2.762, 2.762, -0.0], [0.083655, -0.047761, 4.171012], [2.845655, 2.714239, 4.171012], [2.976693, -0.318482, 2.003522], [-0.06434, 2.40952, 1.939253], [2.714618, 0.22296, 6.338501], [0.23165, 3.018958, 6.40277]]}}, {"material": "KTa₀.₅Nb₀.₅O₃", "is_an_ordered_model_of_an_alloy": true, "strains_along_the_cell_vectors_in_the_plane_percent": [-2.18, -2.18], "principal_strains_in_the_plane_percent": [-2.18, -2.18], "strain_along_the_growth_percent": 0.86, "mean_bonds_A": {"Ta–O": 1.972, "Nb–O": 1.974}, "mean_B_O_B_angles_degrees": {"in the plane": 179.9, "across the plane": 180.0}, "electronic_permittivity_r2scan": 5.23, "share_of_exact_exchange": 0.191, "orbitals_of_the_edges_r2scan": {"valence": {"O 2p": 0.999}, "conduction": {"Ta 5d": 0.428, "Nb 4d": 0.568}}, "gap_eV": {"r²SCAN": 2.3, "HSE06": 3.226, "dielectric-dependent hybrid": 3.461, "that hybrid with spin–orbit coupling": 3.378}, "structure_before_relaxing_A": {"symbols": ["O", "O", "O", "O", "O", "O", "O", "O", "O", "O", "O", "O", "Ta", "Nb", "Nb", "Ta", "K", "K", "K", "K"], "cell": [[5.524, 0.0, 0.0], [0.0, 5.524, 0.0], [0.0, 0.0, 8.092222]], "positions": [[1.2429, 1.5191, -0.202307], [4.0049, 1.2429, 0.202307], [1.5191, 4.2811, -0.202307], [4.2811, 4.0049, 0.202307], [0.276198, 0.0, 2.023055], [2.485802, 2.762, 2.023055], [1.2429, 1.5191, 4.248418], [4.0049, 1.2429, 3.843804], [1.5191, 4.2811, 4.248418], [4.2811, 4.0049, 3.843804], [-0.276198, 0.0, 6.069166], [3.038198, 2.762, 6.069166], [0.0, 0.0, 0.0], [2.762, 2.762, 0.0], [0.0, 0.0, 4.046111], [2.762, 2.762, 4.046111], [2.762, 0.0, 2.023055], [0.0, 2.762, 2.023055], [2.762, 0.0, 6.069166], [0.0, 2.762, 6.069166]]}, "structure_after_relaxing_A": {"symbols": ["O", "O", "O", "O", "O", "O", "O", "O", "O", "O", "O", "O", "Ta", "Nb", "Nb", "Ta", "K", "K", "K", "K"], "cell": [[5.524, 0.0, 0.0], [0.0, 5.524, 0.0], [0.000159, 0.0, 8.055068]], "positions": [[1.381514, 1.382633, 8.055112], [4.141329, 1.381298, -6.7e-05], [1.382831, 4.142702, 8.055135], [4.142646, 4.141367, -4.4e-05], [-2.8e-05, -3.6e-05, 2.007896], [2.762108, 2.761964, 2.019638], [1.379409, 1.380702, 4.027467], [4.143434, 1.379367, 4.027578], [1.380726, 4.144633, 4.02749], [4.144751, 4.143298, 4.027601], [5.524188, 3.6e-05, 6.047172], [2.762051, 2.762036, 6.03543], [0.0, -0.0, 0.0], [2.762, 2.762, 0.0], [8e-05, -0.0, 4.027534], [2.76208, 2.762, 4.027534], [2.762051, -1.1e-05, 2.01378], [2.8e-05, 2.761989, 2.013754], [2.762108, 1.1e-05, 6.041288], [0.000131, 2.762011, 6.041314]]}}], "superlattice": {"thicknesses_A": {"KTa₀.₅Nb₀.₅O₃": 22.2, "YGa₀.₂₅Lu₀.₇₅O₃": 27.1}, "atoms_held": [1, 3, 6, 8, 11, 14, 17, 20, 23, 26, 29, 31, 34, 36, 39, 42, 45, 48, 51, 53, 56, 59, 63, 66, 70, 73, 76, 79, 82, 85, 89, 92, 95, 98, 102, 105, 108, 111, 115, 118], "structure_before_relaxing_A": {"symbols": ["O", "O", "O", "O", "O", "O", "O", "O", "O", "O", "O", "O", "O", "O", "O", "O", "O", "O", "O", "O", "O", "O", "O", "O", "O", "O", "O", "O", "O", "O", "O", "O", "O", "Ta", "Ta", "Ta", "Nb", "Nb", "Nb", "Nb", "Nb", "Ta", "Ta", "Ta", "K", "K", "K", "K", "K", "K", "K", "K", "K", "K", "K", "O", "O", "O", "O", "O", "O", "O", "O", "O", "O", "O", "O", "O", "O", "O", "O", "O", "O", "O", "O", "O", "O", "O", "O", "O", "O", "O", "O", "O", "O", "O", "O", "O", "O", "O", "O", "O", "O", "O", "Ga", "Ga", "Ga", "Lu", "Lu", "Lu", "Lu", "Lu", "Lu", "Lu", "Lu", "Lu", "Lu", "Y", "Y", "Y", "Y", "Y", "Y", "Y", "Y", "Y", "Y", "Y", "Y", "Y"], "cell": [[5.524, 0.0, 0.0], [0.0, 5.524, 0.0], [0.544198, -0.310446, 49.263015]], "positions": [[1.381355, 1.382633, 4.4e-05], [1.381514, 1.382633, 8.055112], [1.381673, 1.382633, 16.11018], [4.141488, 1.381298, 8.055001], [4.141647, 1.381298, 16.110069], [1.382672, 4.142702, 6.7e-05], [1.382831, 4.142702, 8.055135], [1.38299, 4.142702, 16.110203], [4.142805, 4.141367, 8.055024], [4.142964, 4.141367, 16.110092], [5.523972, -3.6e-05, 2.007896], [5.524131, -3.6e-05, 10.062964], [5.52429, -3.6e-05, 18.118032], [2.762108, 2.761964, 2.019638], [2.762267, 2.761964, 10.074706], [2.762426, 2.761964, 18.129774], [1.379409, 1.380702, 4.027467], [1.379568, 1.380702, 12.082535], [1.379727, 1.380702, 20.137603], [4.143434, 1.379367, 4.027578], [4.143593, 1.379367, 12.082646], [4.143752, 1.379367, 20.137714], [1.380726, 4.144633, 4.02749], [1.380885, 4.144633, 12.082558], [1.381044, 4.144633, 20.137626], [4.144751, 4.143298, 4.027601], [4.14491, 4.143298, 12.082669], [4.145069, 4.143298, 20.137737], [5.524188, 3.6e-05, 6.047172], [5.524347, 3.6e-05, 14.10224], [2.762051, 2.762036, 6.03543], [2.76221, 2.762036, 14.090498], [2.762369, 2.762036, 22.145566], [-0.0, 0.0, 0.0], [5.524159, 0.0, 8.055068], [5.524318, 0.0, 16.110136], [2.762159, 2.762, 8.055068], [2.762318, 2.762, 16.110136], [5.52408, 0.0, 4.027534], [5.524239, 0.0, 12.082602], [5.524398, 0.0, 20.13767], [2.76208, 2.762, 4.027534], [2.762239, 2.762, 12.082602], [2.762398, 2.762, 20.13767], [2.762051, -1.1e-05, 2.01378], [2.76221, -1.1e-05, 10.068848], [2.762369, -1.1e-05, 18.123916], [5.524028, 2.761989, 2.013754], [5.524187, 2.761989, 10.068822], [5.524346, 2.761989, 18.12389], [2.762108, 1.1e-05, 6.041288], [2.762267, 1.1e-05, 14.096356], [5.524131, 2.762011, 6.041314], [5.52429, 2.762011, 14.096382], [5.524449, 2.762011, 22.15145], [1.031093, 1.588238, 23.746161], [1.198404, 1.492716, 32.088185], [1.365715, 1.397194, 40.430209], [4.01813, 1.018832, 24.773577], [4.185441, 0.92331, 33.115601], [4.352752, 0.827788, 41.457625], [3.975865, 1.042712, 0.536634], [1.590399, 4.457408, 23.700309], [1.75771, 4.361886, 32.042333], [1.925021, 4.266364, 40.384357], [4.577437, 3.888001, 24.727724], [4.744748, 3.792479, 33.069748], [4.912059, 3.696957, 41.411772], [4.535172, 3.911881, 0.490781], [0.882436, 0.297636, 26.271463], [1.049747, 0.202114, 34.613487], [1.217058, 0.106592, 42.955511], [2.099915, 3.065909, 26.314869], [2.267226, 2.970387, 34.656893], [2.434537, 2.874865, 42.998917], [1.223378, 1.588981, 29.206761], [1.390689, 1.493459, 37.548785], [1.558, 1.397937, 45.890809], [3.971894, 1.024902, 27.641856], [4.139205, 0.92938, 35.98388], [4.306516, 0.833858, 44.325904], [1.803947, 4.355816, 29.174054], [1.971258, 4.260294, 37.516078], [2.138569, 4.164772, 45.858102], [4.552462, 3.791737, 27.609148], [4.719773, 3.696215, 35.951172], [4.887084, 3.600693, 44.293196], [4.726094, 5.178604, 22.202423], [4.893405, 5.083082, 30.544447], [5.060716, 4.98756, 38.886471], [5.228027, 4.892038, 47.228495], [3.675926, 2.314809, 30.501041], [3.843237, 2.219287, 38.843065], [4.010548, 2.123765, 47.185089], [5.566265, -0.02388, 24.236943], [5.733576, -0.119402, 32.578967], [5.900887, -0.214924, 40.920991], [2.804265, 2.73812, 24.236943], [2.971576, 2.642598, 32.578967], [3.138887, 2.547076, 40.920991], [2.762, 2.762, 0.0], [5.64992, -0.071641, 28.407955], [5.817231, -0.167163, 36.749979], [5.984542, -0.262685, 45.092003], [2.88792, 2.690359, 28.407955], [3.055231, 2.594837, 36.749979], [3.222542, 2.499315, 45.092003], [3.018958, 5.181638, 26.240465], [3.186269, 5.086116, 34.582489], [3.35358, 4.990594, 42.924513], [5.501925, 2.38564, 26.176196], [5.669236, 2.290118, 34.51822], [5.836547, 2.194596, 42.860244], [2.589572, 0.294602, 22.23342], [2.756883, 0.19908, 30.575444], [2.924194, 0.103558, 38.917468], [3.091505, 0.008036, 47.259492], [5.797915, 2.995078, 30.639713], [0.441226, 2.899556, 38.981737], [0.608537, 2.804034, 47.323761]]}, "structure_after_relaxing_A": {"symbols": ["O", "O", "O", "O", "O", "O", "O", "O", "O", "O", "O", "O", "O", "O", "O", "O", "O", "O", "O", "O", "O", "O", "O", "O", "O", "O", "O", "O", "O", "O", "O", "O", "O", "Ta", "Ta", "Ta", "Nb", "Nb", "Nb", "Nb", "Nb", "Ta", "Ta", "Ta", "K", "K", "K", "K", "K", "K", "K", "K", "K", "K", "K", "O", "O", "O", "O", "O", "O", "O", "O", "O", "O", "O", "O", "O", "O", "O", "O", "O", "O", "O", "O", "O", "O", "O", "O", "O", "O", "O", "O", "O", "O", "O", "O", "O", "O", "O", "O", "O", "O", "O", "Ga", "Ga", "Ga", "Lu", "Lu", "Lu", "Lu", "Lu", "Lu", "Lu", "Lu", "Lu", "Lu", "Y", "Y", "Y", "Y", "Y", "Y", "Y", "Y", "Y", "Y", "Y", "Y", "Y"], "cell": [[5.524, 0.0, 0.0], [0.0, 5.524, 0.0], [0.544198, -0.310446, 49.263015]], "positions": [[0.985562, 1.534394, -0.585372], [1.381514, 1.382633, 8.055112], [1.371467, 1.374748, 16.07896], [4.141488, 1.381298, 8.055001], [4.121921, 1.382569, 16.148548], [1.503653, 4.450396, -0.633731], [1.382831, 4.142702, 8.055135], [1.362555, 4.129182, 16.059749], [4.142805, 4.141367, 8.055024], [4.116935, 4.135025, 16.129019], [5.602435, 0.029372, 1.914616], [5.524131, -3.6e-05, 10.062964], [5.594692, -0.032793, 18.09855], [2.668896, 2.76953, 2.118097], [2.762267, 2.761964, 10.074706], [2.604304, 2.798786, 18.148549], [1.369176, 1.358018, 4.086924], [1.379568, 1.380702, 12.082535], [1.282779, 1.457671, 20.345906], [4.143268, 1.369521, 4.02705], [4.143593, 1.379367, 12.082646], [3.966253, 1.229795, 19.9131], [1.349094, 4.135898, 4.0818], [1.380885, 4.144633, 12.082558], [1.615487, 4.376664, 20.509565], [4.134123, 4.152915, 4.023032], [4.14491, 4.143298, 12.082669], [4.32727, 3.946245, 19.980922], [5.50248, -0.002978, 6.044542], [5.524347, 3.6e-05, 14.10224], [2.767515, 2.762829, 6.068233], [2.76221, 2.762036, 14.090498], [3.072638, 2.521417, 22.030193], [-0.159243, -0.006538, -0.027654], [5.524159, 0.0, 8.055068], [5.507453, -0.011224, 16.136095], [2.762159, 2.762, 8.055068], [2.730485, 2.757627, 16.08172], [5.523996, -0.012128, 4.079399], [5.524239, 0.0, 12.082602], [5.411174, 0.057647, 20.204194], [2.754383, 2.748815, 4.019552], [2.762239, 2.762, 12.082602], [2.765419, 2.840564, 20.122432], [2.721698, -0.029368, 2.1201], [2.76221, -1.1e-05, 10.068848], [2.718451, -0.003775, 18.067138], [5.518855, 2.724302, 2.112071], [5.524187, 2.761989, 10.068822], [5.49182, 2.724972, 18.064686], [2.758575, -0.004405, 6.061659], [2.762267, 1.1e-05, 14.096356], [5.518724, 2.757433, 6.061582], [5.52429, 2.762011, 14.096382], [5.595133, 2.937521, 22.294836], [1.328234, 1.424497, 23.818969], [1.198404, 1.492716, 32.088185], [1.362241, 1.398272, 40.412384], [4.256691, 1.094099, 24.762601], [4.185441, 0.92331, 33.115601], [4.345148, 0.820405, 41.416798], [3.704212, 0.870741, 0.009383], [1.866425, 4.523341, 23.800589], [1.75771, 4.361886, 32.042333], [1.923905, 4.262656, 40.365092], [4.701552, 3.966944, 24.786906], [4.744748, 3.792479, 33.069748], [4.910663, 3.691957, 41.382231], [4.631683, 3.745546, 0.029955], [0.994785, 0.296537, 26.350627], [1.049747, 0.202114, 34.613487], [1.227079, 0.100737, 42.888095], [2.182397, 3.089018, 26.309831], [2.267226, 2.970387, 34.656893], [2.427568, 2.877816, 42.952521], [1.275255, 1.603693, 29.215744], [1.390689, 1.493459, 37.548785], [1.575322, 1.380107, 45.807196], [4.05559, 1.069052, 27.615998], [4.139205, 0.92938, 35.98388], [4.328119, 0.828573, 44.26612], [1.828736, 4.350213, 29.20973], [1.971258, 4.260294, 37.516078], [2.164971, 4.168473, 45.776467], [4.598247, 3.828805, 27.626876], [4.719773, 3.696215, 35.951172], [4.907334, 3.585576, 44.251049], [4.945364, 5.530639, 22.024833], [4.91501, 5.096283, 30.559513], [5.060716, 4.98756, 38.886471], [5.309979, 4.94034, 47.129388], [3.704289, 2.318732, 30.50601], [3.843237, 2.219287, 38.843065], [3.977407, 2.163643, 47.075472], [5.86265, -0.047003, 24.505437], [5.733576, -0.119402, 32.578967], [5.896499, -0.217581, 40.884071], [2.898944, 2.734247, 24.252916], [2.971576, 2.642598, 32.578967], [3.136861, 2.545084, 40.897181], [2.76136, 2.808102, -0.047151], [5.694767, -0.049914, 28.446715], [5.817231, -0.167163, 36.749979], [6.025009, -0.273753, 44.99199], [2.933004, 2.710779, 28.404737], [3.055231, 2.594837, 36.749979], [3.221242, 2.495467, 45.019326], [3.15879, 5.210898, 26.176685], [3.186269, 5.086116, 34.582489], [3.362407, 4.983821, 42.883901], [5.574625, 2.428854, 26.212092], [5.669236, 2.290118, 34.51822], [5.839441, 2.185464, 42.811115], [2.618786, 0.281759, 22.214163], [2.778357, 0.205096, 30.594625], [2.924194, 0.103558, 38.917468], [3.121021, 0.033565, 47.194806], [5.82175, 3.002846, 30.641964], [0.441226, 2.899556, 38.981737], [0.58217, 2.780445, 47.202389]]}}, "run_times": ["r²SCAN relaxation of a strained layer in the DFT code, 4 runs (20 atoms): 36 to 172 s each on 16 vCPUs (AMD EPYC, Intel Xeon).", "r²SCAN bands and permittivity of a strained layer in the DFT code (20 atoms): 154 s on 16 vCPUs (AMD EPYC).", "r²SCAN, HSE06, dielectric-dependent hybrid and spin–orbit levels of a strained layer in the DFT code, 2 runs (20 atoms): 186 to 302 s each on 16 vCPUs (AMD EPYC, Intel Xeon).", "r²SCAN bands and permittivity of a strained layer in the DFT code (20 atoms): 442 s on 16 vCPUs (AMD EPYC).", "r²SCAN relaxation of the superlattice (120 atoms): 400 s on 16 vCPUs (Intel Xeon)."]}